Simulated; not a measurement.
{"series": "The 180° wall on (100), in PbTiO₃, a bulk crystal with a and b held at SrTiO₃'s measured lattice constant (doi:10.1007/s002690000103) and c relaxed, as in an epitaxial film, with a defect at (0.5, 0.5, 0.5) and (0.5, 0, 0.5) of the non-polar parent's cell, in a supercell of 180 sites", "what_changes": "the defect", "about": "These values are gathered from the members' own records, and the series may have further members that aren't given here. A pair of members is compared in the methods that have both. The methods disagree on it if two put it in opposite orders, each by more than any stated margin, and it's otherwise too close to tell if one is within that margin. Signs are counted likewise. A percentage is null where the mean size is within the margin. Agreement between methods doesn't show that they're right.", "quantities": [{"quantity": "the defect's binding energy to the wall, in eV", "methods_and_checks": ["Plane-wave PAW DFT at 0 K in the DFT code. The structures are r²SCAN+rVV10's, and the other methods are single points on those. No measured binding energy was found. In cells of 1.5 to 2.25 times the area, those of 54 cases in wurtzites changed on average by 7% of their mean size (one more took another form), three in PbTiO₃ by 27% and nine in HfO₂ by 23%."], "members": [{"member": "Fe in place of Ti paired with a vacancy of O, with a charge of +1", "r²SCAN+rVV10": 0.285, "r²SCAN": 0.29, "PBEsol": 0.256, "LDA": 0.282, "HSE06": 0.314}, {"member": "Mg in place of Ti paired with a vacancy of O, neutral", "r²SCAN+rVV10": 0.467, "r²SCAN": 0.477, "PBEsol": 0.435, "LDA": 0.503, "HSE06": 0.534}, {"member": "Mn in place of Ti paired with a vacancy of O, neutral", "r²SCAN+rVV10": 0.456, "r²SCAN": 0.466, "PBEsol": 0.414, "LDA": 0.477, "HSE06": 0.527}], "agreement": {"margin": 0.02, "all methods": {"on_each_member's_sign": {"agree": 3, "disagree": 0}, "on_each_pair's_order": {"agree": 2, "disagree": 0, "too_close_to_tell": 1}}, "r²SCAN against r²SCAN+rVV10": {"on_each_member's_sign": {"agree": 3, "disagree": 0}, "on_each_pair's_order": {"agree": 2, "disagree": 0, "too_close_to_tell": 1}, "mean_difference": 0.00833, "mean_absolute_difference_as_percent_of_the_mean_size": 2.1, "mean_absolute_difference_in_changes_between_members_as_percent_of_their_mean_size": 2.7}, "PBEsol against r²SCAN+rVV10": {"on_each_member's_sign": {"agree": 3, "disagree": 0}, "on_each_pair's_order": {"agree": 2, "disagree": 0, "too_close_to_tell": 1}, "mean_difference": -0.0343, "mean_absolute_difference_as_percent_of_the_mean_size": 8.5, "mean_absolute_difference_in_changes_between_members_as_percent_of_their_mean_size": 7.1}, "LDA against r²SCAN+rVV10": {"on_each_member's_sign": {"agree": 3, "disagree": 0}, "on_each_pair's_order": {"agree": 2, "disagree": 0, "too_close_to_tell": 1}, "mean_difference": 0.018, "mean_absolute_difference_as_percent_of_the_mean_size": 5.0, "mean_absolute_difference_in_changes_between_members_as_percent_of_their_mean_size": 21.4}, "HSE06 against r²SCAN+rVV10": {"on_each_member's_sign": {"agree": 3, "disagree": 0}, "on_each_pair's_order": {"agree": 2, "disagree": 0, "too_close_to_tell": 1}, "mean_difference": 0.0557, "mean_absolute_difference_as_percent_of_the_mean_size": 13.8, "mean_absolute_difference_in_changes_between_members_as_percent_of_their_mean_size": 23.1}}}, {"quantity": "the barrier of the step through the defect, as the mean of its two directions, less the clean wall's, in eV", "methods_and_checks": ["Plane-wave PAW DFT at 0 K in the DFT code. The structures are r²SCAN+rVV10's, and the other methods are single points on those. These barriers are for a periodic cell, and none has been checked against a measurement. In AlN eight defects' effects on one changed by 100% of their mean size, on average, in a cell of twice the area. The wall was held flat, so that all the rows of atoms in one plane reverse together. A wall that moves row by row meets lower barriers."], "members": [{"member": "Fe in place of Ti paired with a vacancy of O, with a charge of +1", "r²SCAN+rVV10": -0.104, "r²SCAN": -0.107, "PBEsol": -0.096, "LDA": -0.109, "HSE06": -0.122}, {"member": "Mg in place of Ti paired with a vacancy of O, neutral", "r²SCAN+rVV10": -0.216, "r²SCAN": -0.223, "PBEsol": -0.207, "LDA": -0.224, "HSE06": -0.252}, {"member": "Mn in place of Ti paired with a vacancy of O, neutral", "r²SCAN+rVV10": -0.224, "r²SCAN": -0.232, "PBEsol": -0.219, "LDA": -0.238, "HSE06": -0.258}], "agreement": {"margin": 0.02, "all methods": {"on_each_member's_sign": {"agree": 3, "disagree": 0}, "on_each_pair's_order": {"agree": 2, "disagree": 0, "too_close_to_tell": 1}}, "r²SCAN against r²SCAN+rVV10": {"on_each_member's_sign": {"agree": 3, "disagree": 0}, "on_each_pair's_order": {"agree": 2, "disagree": 0, "too_close_to_tell": 1}, "mean_difference": -0.006, "mean_absolute_difference_as_percent_of_the_mean_size": 3.3, "mean_absolute_difference_in_changes_between_members_as_percent_of_their_mean_size": 4.2}, "PBEsol against r²SCAN+rVV10": {"on_each_member's_sign": {"agree": 3, "disagree": 0}, "on_each_pair's_order": {"agree": 2, "disagree": 0, "too_close_to_tell": 1}, "mean_difference": 0.00733, "mean_absolute_difference_as_percent_of_the_mean_size": 4.0, "mean_absolute_difference_in_changes_between_members_as_percent_of_their_mean_size": 3.3}, "LDA against r²SCAN+rVV10": {"on_each_member's_sign": {"agree": 3, "disagree": 0}, "on_each_pair's_order": {"agree": 2, "disagree": 0, "too_close_to_tell": 1}, "mean_difference": -0.009, "mean_absolute_difference_as_percent_of_the_mean_size": 5.0, "mean_absolute_difference_in_changes_between_members_as_percent_of_their_mean_size": 7.5}, "HSE06 against r²SCAN+rVV10": {"on_each_member's_sign": {"agree": 3, "disagree": 0}, "on_each_pair's_order": {"agree": 2, "disagree": 0, "too_close_to_tell": 1}, "mean_difference": -0.0293, "mean_absolute_difference_as_percent_of_the_mean_size": 16.2, "mean_absolute_difference_in_changes_between_members_as_percent_of_their_mean_size": 15.0}}}, {"quantity": "the highest climb to pass the defect, in the harder direction, less the clean wall's barrier, in eV", "methods_and_checks": ["Plane-wave PAW DFT at 0 K in the DFT code. The structures are r²SCAN+rVV10's, and the other methods are single points on those. These barriers are for a periodic cell, and none has been checked against a measurement. In AlN eight defects' effects on one changed by 100% of their mean size, on average, in a cell of twice the area. The wall was held flat, so that all the rows of atoms in one plane reverse together. A wall that moves row by row meets lower barriers."], "members": [{"member": "Fe in place of Ti paired with a vacancy of O, with a charge of +1", "r²SCAN+rVV10": 0.286, "r²SCAN": 0.291, "PBEsol": 0.257, "LDA": 0.286, "HSE06": 0.318}, {"member": "Mg in place of Ti paired with a vacancy of O, neutral", "r²SCAN+rVV10": 0.468, "r²SCAN": 0.478, "PBEsol": 0.436, "LDA": 0.504, "HSE06": 0.535}, {"member": "Mn in place of Ti paired with a vacancy of O, neutral", "r²SCAN+rVV10": 0.457, "r²SCAN": 0.467, "PBEsol": 0.415, "LDA": 0.479, "HSE06": 0.528}], "agreement": {"margin": 0.02, "all methods": {"on_each_member's_sign": {"agree": 3, "disagree": 0}, "on_each_pair's_order": {"agree": 2, "disagree": 0, "too_close_to_tell": 1}}, "r²SCAN against r²SCAN+rVV10": {"on_each_member's_sign": {"agree": 3, "disagree": 0}, "on_each_pair's_order": {"agree": 2, "disagree": 0, "too_close_to_tell": 1}, "mean_difference": 0.00833, "mean_absolute_difference_as_percent_of_the_mean_size": 2.1, "mean_absolute_difference_in_changes_between_members_as_percent_of_their_mean_size": 2.7}, "PBEsol against r²SCAN+rVV10": {"on_each_member's_sign": {"agree": 3, "disagree": 0}, "on_each_pair's_order": {"agree": 2, "disagree": 0, "too_close_to_tell": 1}, "mean_difference": -0.0343, "mean_absolute_difference_as_percent_of_the_mean_size": 8.5, "mean_absolute_difference_in_changes_between_members_as_percent_of_their_mean_size": 7.1}, "LDA against r²SCAN+rVV10": {"on_each_member's_sign": {"agree": 3, "disagree": 0}, "on_each_pair's_order": {"agree": 2, "disagree": 0, "too_close_to_tell": 1}, "mean_difference": 0.0193, "mean_absolute_difference_as_percent_of_the_mean_size": 4.8, "mean_absolute_difference_in_changes_between_members_as_percent_of_their_mean_size": 19.8}, "HSE06 against r²SCAN+rVV10": {"on_each_member's_sign": {"agree": 3, "disagree": 0}, "on_each_pair's_order": {"agree": 2, "disagree": 0, "too_close_to_tell": 1}, "mean_difference": 0.0567, "mean_absolute_difference_as_percent_of_the_mean_size": 14.0, "mean_absolute_difference_in_changes_between_members_as_percent_of_their_mean_size": 21.4}}}]}